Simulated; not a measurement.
{"formula": "GdCoIn5", "space_group": "P4/mmm", "property": "relaxed structure and formation energy", "method": {"name": "r²SCAN", "program": "dft", "known_error": "On alloys and other crystals with few anions or none in our tests, it missed measured formation enthalpies by 0.05 eV per atom and volumes by 1.5% on average. Its competing phases and elements may have used one too. Put on one zero, their energies agreed within 0.13 meV per atom in nine of ten, but about one magnetic run in fifty ended in another state."}, "notes": ["A learned potential took the relaxation's first steps, and DFT finished it. No distortion of lower symmetry was looked for, except any that an order of spins or orbitals brings, so the crystal may be unstable against one.", "The hull is built from a list of measured and predicted phases of these elements, in the same method. Most of those were relaxed by a learned potential and then loosely by DFT, which in a few left the potential's cell as it was.", "In our tests the cohesive energies of 22 transition metals missed by 0.4 eV per atom on average, and a compound carries its elements' errors in proportion.", "The states at the Fermi level are averaged over about 0.1 eV.", "A label such as In1 counts that element's sites, in the structure's order.", "Our list of phases has no other structure of this formula, so none was compared.", "r²SCAN puts the magnetic metals Cr, Fe and Co too low in energy beside many of their compounds, so one that has been made can seem unstable, most of all where that element is among its competing phases. In our tests, the formation energies of CoSb, Co₂P, Zr₂Co, HfCo₂, FeGe, FeSi and Cr₃Si lay about 0.1 to 0.2 eV per atom above measured ones, but those of Pt's alloys with Cr or Fe (CrPt₃, FePt, FePt₃ and Fe₃Pt) lay about as far below.", "r²SCAN can choose the wrong magnetic order in a metal."], "structure": {"cell": {"a": 4.556, "c": 7.48}, "sites": [["Gd", "1a", 0, 0, 0], ["Co", "1b", 0, 0, 0.5], ["In", "1c", 0.5, 0.5, 0], ["In", "4i", 0, 0.5, 0.3084]], "relaxed_in": "r²SCAN", "before_relaxation": {"source": "a calculated one from the Open Quantum Materials Database", "space_group": "P4/mmm", "cell": {"a": 4.587, "c": 7.516}, "sites": [["Gd", "1a", 0, 0, 0], ["Co", "1b", 0, 0, 0.5], ["In", "1c", 0.5, 0.5, 0], ["In", "4i", 0, 0.5, 0.3069]]}}, "values": {"formation_energy_eV_per_atom": -0.304, "energy_above_hull_meV_per_atom": 2, "cohesive_energy_eV_per_atom": 3.27, "band_gap_eV": 0.0, "states_at_fermi_level_per_eV_per_atom": 0.33, "unenhanced_sommerfeld_coefficient_mJ_per_K2_per_mol_of_atoms": 0.78, "density_g_per_cm3": 8.45, "volume_Å3_per_atom": 22.18, "magnetic_order": "antiferromagnetic", "kind_of_order_is_decided_in_this_method": true, "net_moment_μB_per_formula_unit": 0.0, "dimensions_of_bonding": 3, "is_polar": false, "nearest_neighbours_Å": {"Co–In": 2.69, "Gd–In": 3.22}, "neighbours": {"Gd": "12 In (4 at 3.22 and 8 at 3.24 Å) [cuboctahedron]", "Co": "8 In at 2.69 Å [cube]", "In1": "4 Gd at 3.22 Å and 8 In at 3.24 Å [cuboctahedron]", "In2": "2 Co at 2.69 Å, 7 In (1 at 2.87, 4 at 3.22 and 2 at 3.24 Å) and 2 Gd at 3.24 Å"}, "shortest_distances_of_other_pairs_Å": {"Gd–Co": 3.74}, "lowest_mixture_of_other_formulas": [{"formula": "Gd2CoIn8", "space_group": "P4/mmm", "share_of_atoms": 0.786, "formation_energy_eV_per_atom": -0.388, "structure_is_by_analogy": true}, {"formula": "CoIn3", "space_group": "P4_2/mnm", "share_of_atoms": 0.191, "formation_energy_eV_per_atom": -0.011, "structure_is_from": "the Materials Project"}, {"formula": "Co", "share_of_atoms": 0.024}], "energy_above_that_mixture_meV_per_atom": 2}, "notes_on_the_results": {"notes": ["The formation energy is relative to ferromagnetic hcp Gd, ferromagnetic fcc Co (lower in r²SCAN than its usual form) and tetragonal In.", "The relaxed crystal is itself among the listed phases, one built by analogy with a form of TbCoIn₅."]}, "run_times": {"relaxation_and_ground_state": ["r²SCAN single point (7 atoms, 75 k-points, spin-polarised): 22 s on 4 vCPUs (AMD EPYC).", "r²SCAN relaxation (7 atoms, 256 k-points, spin-polarised, 5 steps): 10 s on 16 vCPUs (AMD EPYC).", "r²SCAN single point, 7 runs (spin-polarised): from 12 s (7 atoms, 294 k-points, light settings) to 32 s (14 atoms, 144 k-points, light settings) on 4 vCPUs (AMD EPYC), summing to 2.3 min.", "r²SCAN single point, 3 runs (14 atoms, spin-polarised): from 14 s (144 k-points, light settings) to 34 s (288 k-points) on 16 vCPUs (AMD EPYC), summing to 66 s.", "r²SCAN single point with band energies (14 atoms, 288 k-points, bands at 162 k-points, spin-polarised): 45 s on 16 vCPUs (AMD EPYC).", "Together these used 43 vCPU-minutes."]}}